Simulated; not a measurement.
{"formula": "TiAtCl2", "space_group": "Amm2", "property": "refractive index and optical absorption", "method": {"name": "r²SCAN+U+rVV10 by independent particles, moved to HSE06's gap, without excitons, local fields, phonons or spin–orbit coupling", "program": "dft", "known_error": "We have no test on magnets, and in our tests on 54 other crystals with direct gaps over 1.2 eV, it missed the refractive index measured below the gap by 3% on average."}, "notes": ["In a magnet one shift for all transitions is crude, and those within an ion's own shell, which colour many such crystals, are missing. Local fields would lower the index and the absorption most for light polarised perpendicular to its chains. If p, d or f levels of At form a band edge, spin–orbit coupling mixes them, which can brighten a weak or forbidden transition, though not one that parity forbids.", "HSE06 can hold up moments and open a false gap in a compound that is really a metal, as many with one d electron or a mixed valence are.", "The onsets share the error of HSE06's gap. In our tests on 44 magnetic insulators of 3d metals, HSE06 missed the measured gap, mostly an edge of absorption, by 0.7 eV on average, and was usually too wide.", "The remaining notes are on the crystal's structure and ground state.", "Nearly all the compounds of At from which the hull is built are copies of like elements' compounds, so a missing competing phase is likelier than usual.", "Spin–orbit coupling, left out unless a result names it, is strong in At. In our r²SCAN tests it raised four astatides' formation energies by 0.2 eV per At atom, lowered KAtF₄'s by as much, and narrowed the astatides' gaps by up to 0.9 eV.", "In our tests on five chlorides and bromides, the gap in r²SCAN with a U was up to 1.5 eV too narrow.", "With spin–orbit coupling a gap in r²SCAN+U+rVV10 is usually too narrow, so it needn't be nearer the real one than the gap without.", "r²SCAN+U+rVV10 can choose the wrong magnetic order, or give one to a crystal that really has none.", "A U can give moments to a compound with one d electron that really has none, as it does the metal SrVO₃, and VO₂, whose ions really pair."], "caution": "Some of these results are doubtful; see the notes after them.", "structure": {"cell": {"a": 6.134, "b": 12.613, "c": 6.55}, "sites": [["Ti", "4c", 0.257, 0, 0], ["At", "4d", 0, 0.163, 0.1942], ["Cl", "2a", 0, 0, 0.7162], ["Cl", "2b", 0.5, 0, 0.2917], ["Cl", "4e", 0.5, 0.1309, 0.8422]], "relaxed_in": "r²SCAN+U+rVV10 (U = 1.4 eV on Ti)", "starting_structure": "a guess, made by putting other elements into another crystal's structure, with its cell estimated from like compounds, by learned potentials and a fit to DFT's volumes"}, "values": {"refractive_index_at_long_wavelengths": 2.13, "electronic_permittivity": 4.55, "refractive_index_at_589_nm": 2.35, "refractive_index_at_589_nm_by_polarisation": {"along a": 2.42, "along b": 2.44, "along c": 2.18}, "birefringence_at_long_wavelengths": 0.167, "birefringence_at_589_nm": 0.257, "abbe_number": null, "onset_of_direct_absorption_at_1_per_μm_eV": 2.34, "onset_above_band_gap_eV": 0.06, "onset_of_direct_absorption_at_10_per_μm_eV": 2.57, "direct_absorption_at_589_nm_per_μm": 0, "efficiency_of_an_ideal_solar_cell_0.5_μm_thick_by_direct_absorption_percent": 15.1}, "ground_state": {"method": "r²SCAN+U+rVV10", "program": "dft", "energy_above_hull_meV_per_atom": 0, "magnetic_order": "antiferromagnetic"}, "notes_on_the_results": {"notes": ["Every transition is moved up by 0.80 eV, which makes the least direct gap 2.31 eV, as in HSE06. The band gap in HSE06 is 2.29 eV, and without phonons nothing is absorbed between the two.", "The transition across r²SCAN+U+rVV10's least direct gap is weak: its Kane energy 2|p|²/m is 0.04 eV, as a mean over polarisations (0.06 along a, 0.05 along b and 0.00 along c). That is summed over the 3 transitions within about 0.03 eV of the lowest. The first transition at that point whose mean Kane energy is 1 eV or more lies 1.85 eV higher.", "The polarisations' onsets lie close together: their spread, from where one reaches 1 per μm to where all do, is 0.05 eV.", "Up to 9 eV, the mean ε₂, smoothed by 0.1 eV, has 8 peaks, of which the lowest in energy and the most prominent are 2.4 at 2.7 eV, 4.4 at 4.1 eV, 4.9 at 4.8 eV and 3.3 at 6.2 eV.", "The mean index rises by 0.5191 from 656 to 486 nm, for an Abbe number of 2.6, which doesn't count, since the crystal absorbs at or near those wavelengths.", "Sunlight (AM1.5G) offers 9.1 mA/cm² above the band gap of 2.29 eV, of which a film 500 nm thick on a mirror, with no reflection at its front, absorbs 8.2. With only the radiative loss of a perfect absorber with that gap, a film's efficiency would be 15.1%.", "Spin–orbit coupling, which is left out, narrows the band gap by an estimated 0.23 eV, and may move the onsets by as much. The absorption at 589 nm could then be much stronger."]}, "run_times": {"this_property": ["HSE06 single point with band energies (16 atoms, 18 k-points, bands at 9 k-points, spin-polarised): 4.9 min on 16 vCPUs (Intel Xeon).", "r²SCAN+U+rVV10 single point with independent-particle optics, 2 runs (16 atoms, 72 k-points, spin-polarised): 85 s (1 k-point for the optics, 51 empty bands) and 28 min (108 empty bands, k·p interpolation between the k-points) on 16 vCPUs (Intel Xeon).", "Together these used 9.1 vCPU-hours."]}}